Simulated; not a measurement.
{"formula": "Mn2CoGe", "space_group": "Imm2", "property": "vacancy", "of": {"defect": "Co vacancy", "charge": 0}, "method": {"name": "r²SCAN supercell, relaxed in a fixed cell", "program": "dft", "known_error": "In 25 pure metals the vacancy's energy was 0.3 eV from the measured one on average and up to 1.1 eV off; no alloy or metallic compound was checked, and of magnetic compounds only two oxides, whose O vacancies were 0.3 and 0.9 eV too high."}, "notes": ["It is in an antiferromagnetic supercell of 64 atoms that repeats every 10.4 Å.", "In the compound the chemical potential of Co is at most its element's, and wherever it is lower, the vacancy costs less by as much.", "The remaining notes are on the crystal's structure and ground state.", "r²SCAN can give a metal moments that are too large, or that the real one lacks, and can choose the wrong order.", "r²SCAN's large moments on Mn made several metals' volumes over 5% too large in our tests."], "structure": {"cell": {"a": 3.331, "b": 3.972, "c": 7.922}, "sites": [["Mn", "2a", 0, 0, 0], ["Mn", "2b", 0, 0.5, 0.2505], ["Co", "2a", 0, 0, 0.5023], ["Ge", "2b", 0, 0.5, 0.7566]], "relaxed_in": "r²SCAN", "starting_structure": "a calculated one from the Materials Project"}, "values": {"formation_energy_with_its_atom_put_in_its_element_eV": 0.61, "the_same_with_no_atom_moved_eV": 0.69, "element_as": "ferromagnetic fcc Co (space group Fm-3m, lower in r²SCAN than its usual form)", "change_of_net_moment_muB": 1.2}, "ground_state": {"method": "r²SCAN", "program": "dft", "energy_above_hull_meV_per_atom": null, "magnetic_order": "antiferromagnetic"}, "notes_on_the_results": {"notes": ["Relaxing moves the nearest atoms: 4 Ge by 0.05 Å inwards on average; 8 Mn by 0.01 Å inwards on average.", "A learned potential (PET-OMat) gave DFT its first guess, and found no other low minimum by pushing the atoms around this vacancy. The potential also relaxed nearby atoms of other elements into the empty site. Only its lowest result was a further starting structure for DFT, with one Mn moved in from 4.4 Å away, though the nearest Mn lies at 2.6 Å. That gave no clearly lower form. Also relaxed: the same site from a starting structure with another element's atom in the empty site, 0.27 eV higher (its largest move is Mn's 4.27 Å and its shortest new contact is Ge–Mn at 2.55 Å). That comparison is only on the relaxation's coarser k-points.", "The remaining notes are on the crystal's structure and ground state.", "The crystal's relaxation began in space group F-43m with 4 atoms in the primitive cell, and didn't keep that symmetry."]}, "run_times": {"this_property": ["The learned potential PET-OMat, relaxations of a supercell with a vacancy (63 atoms, 1 defect position): 36 s on 16 vCPUs (AMD EPYC).", "r²SCAN relaxation in a fixed cell, 3 runs (16 k-points, spin-polarised, 4 steps): from 80 s (64 atoms) to 6.4 min (63 atoms) on 16 vCPUs, summing to 9.2 min.", "r²SCAN single point, 4 runs (spin-polarised): from 16 s (8 atoms, 1,536 k-points) to 6.7 min (63 atoms, 192 k-points) on 16 vCPUs, summing to 11 min.", "r²SCAN single point (8 atoms, 128 k-points, spin-polarised): 12 s on 4 vCPUs (AMD EPYC).", "Together these used 5.5 vCPU-hours.", "Its runs, timed or not, include those on the perfect crystal, but not any shared ones behind its element's energy.", "Besides those, the learned potential PET-OMat, relaxations with an atom of another element moved into the empty site: 23 min on 16 vCPUs (AMD EPYC), for 64 vacancies at once."]}}